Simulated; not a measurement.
{"material": "amorphous P₀.₈Ti₀.₂O₂.₄ on 4H-SiC", "family": "amorphous insulators on GaN and silicon carbide", "design": {"channel": "4H-SiC", "host": "P", "guest": "Ti", "share": 0.2, "nitrogen": 0}, "what": "one periodic stack of amorphous P₀.₈Ti₀.₂O₂.₄ and 4H-SiC(0001), with two interfaces", "formula": "Ti6C120H24O84P24Si120", "method": "Quenched from the melt with the learned potential PET-MAD, and partly relaxed in r²SCAN with the channel's inner planes held. The barriers use this stack's line-up, HSE06 edges for the channel, and dielectric-dependent PBE0 edges for the vibrating glass. The channel is two mirrored halves, whose backs are capped with hydrogen and face each other across a gap.", "check_against_measurements": {"summary": "Barriers for holes were compared with 18 photoemission values from three groups, mostly of simple oxides on GaN. A change of insulator within one group's values was 0.63 eV off, against 1.03 eV for predicting no change, but among the metal oxides alone it was hardly better than predicting no change. Barriers for electrons failed the same check (1.6 eV off, no better than no change), and oxynitrides, the interface's own dipole and the other properties are unchecked.", "properties": {"barrier for holes": {"bar": "missed, with an error in a change of 0.63 eV, where 0.5 was allowed and predicting no change gives 1.03", "least_change_taken_as_resolved": "0.65 eV"}}, "failed": {"barrier for electrons": "an error in a change of 1.63 eV, against a bar of 0.50 and 1.60 for predicting no change"}}, "known_limit": "Against 12 measured cases on GaN and SiC, ten of this method's conduction edges were within about 0.8 eV, as often high as low. MgO's was about 3 eV too low, and that of an oxide of Al and Ti 1.5 eV too high. So a change in the barrier for electrons between insulators was no better than predicting none.", "caveats": ["By our own rule, a cell is partly crystallised if its cations' strongest Bragg peak is over half a perfect crystal's. Glassy ones have 0.15 to 0.4 of it, and some lie between.", "The hybrid's gaps of these glasses can miss those of real films by about 2 eV either way. Silica's is 9.9 eV against a measured 8.9 (Afanas'ev and Stesmans, 2000), and MgO's barriers on GaN are 2.3 eV for holes and 0.1 for electrons, against a measured 1.2 and 2.8 (Supardan and colleagues, 2019)."], "quench_ps": 13.8, "partly_crystallised": false, "strongest_bragg_peak_of_the_cations": 0.275, "barriers_ev": {"electrons": 2.405, "holes": 0.996}, "r2scan_gap_at_one_k_point_ev": 1.627, "largest_force_left_ev_angstrom": 0.179, "structure_from_learned_potential": {"lattice_angstrom": [[9.228, 5.328, 0.0], [-9.228, 5.328, 0.0], [0.0, 0.0, 46.676]], "sites_fractional": [["Si", 0.0012, 0.5049, 0.5858], ["Si", 0.1686, 0.8334, 0.5849], ["Si", 0.0011, 0.9984, 0.5903], ["Si", 0.1692, 0.337, 0.5883], ["Si", 0.3302, 0.6655, 0.5846], ["Si", 0.3387, 0.1716, 0.5884], ["Si", 0.5019, 0.503, 0.5867], ["Si", 0.6678, 0.8345, 0.5895], ["Si", 0.5042, 0.0071, 0.5862], ["Si", 0.6688, 0.3326, 0.5851], ["Si", 0.8253, 0.6604, 0.5885], ["Si", 0.8298, 0.1672, 0.5864], ["C", 0.1661, 0.6676, 0.5712], ["C", 0.3344, 0.0023, 0.5739], ["C", 0.1666, 0.167, 0.5759], ["C", 0.3331, 0.5002, 0.5733], ["C", 0.5009, 0.8352, 0.5753], ["C", 0.5027, 0.3357, 0.5733], ["C", 0.6672, 0.6709, 0.5735], ["C", 0.8358, 0.001, 0.5756], ["C", 0.6678, 0.1674, 0.5711], ["C", 0.8343, 0.5008, 0.5733], ["C", 0.998, 0.8316, 0.5756], ["C", 0.0005, 0.3352, 0.575], ["Si", 0.1662, 0.6666, 0.5318], ["Si", 0.3338, 0.0008, 0.5331], ["Si", 0.1662, 0.1665, 0.5341], ["Si", 0.3331, 0.4996, 0.5329], ["Si", 0.5008, 0.8338, 0.5336], ["Si", 0.5003, 0.3336, 0.5331], ["Si", 0.6669, 0.6679, 0.5334], ["Si", 0.8339, 0.9997, 0.534], ["Si", 0.6668, 0.1667, 0.532], ["Si", 0.8334, 0.5004, 0.5329], ["Si", 0.9989, 0.8332, 0.5338], ["Si", 0.0001, 0.3336, 0.5335], ["C", 0.1667, 0.5, 0.5198], ["C", 0.3333, 0.8333, 0.5198], ["C", 0.1667, 1.0, 0.5198], ["C", 0.3333, 0.3333, 0.5198], ["C", 0.5, 0.6667, 0.5198], ["C", 0.5, 0.1667, 0.5198], ["C", 0.6667, 0.5, 0.5198], ["C", 0.8333, 0.8333, 0.5198], ["C", 0.6667, 1.0, 0.5198], ["C", 0.8333, 0.3333, 0.5198], ["C", 0.0, 0.6667, 0.5198], ["C", 0.0, 0.1667, 0.5198], ["Si", 0.1667, 0.5, 0.4792], ["Si", 0.3333, 0.8333, 0.4792], ["Si", 0.1667, 1.0, 0.4792], ["Si", 0.3333, 0.3333, 0.4792], ["Si", 0.5, 0.6667, 0.4792], ["Si", 0.5, 0.1667, 0.4792], ["Si", 0.6667, 0.5, 0.4792], ["Si", 0.8333, 0.8333, 0.4792], ["Si", 0.6667, 1.0, 0.4792], ["Si", 0.8333, 0.3333, 0.4792], ["Si", 0.0, 0.6667, 0.4792], ["Si", 0.0, 0.1667, 0.4792], ["C", 0.1667, 0.6667, 0.4657], ["C", 0.3333, 0.0, 0.4657], ["C", 0.1667, 0.1667, 0.4657], ["C", 0.3333, 0.5, 0.4657], ["C", 0.5, 0.8333, 0.4657], ["C", 0.5, 0.3333, 0.4657], ["C", 0.6667, 0.6667, 0.4657], ["C", 0.8333, 0.0, 0.4657], ["C", 0.6667, 0.1667, 0.4657], ["C", 0.8333, 0.5, 0.4657], ["C", 0.0, 0.8333, 0.4657], ["C", 0.0, 0.3333, 0.4657], ["Si", 0.1667, 0.6667, 0.4253], ["Si", 0.3333, 0.0, 0.4253], ["Si", 0.1667, 0.1667, 0.4253], ["Si", 0.3333, 0.5, 0.4253], ["Si", 0.5, 0.8333, 0.4253], ["Si", 0.5, 0.3333, 0.4253], ["Si", 0.6667, 0.6667, 0.4253], ["Si", 0.8333, 0.0, 0.4253], ["Si", 0.6667, 0.1667, 0.4253], ["Si", 0.8333, 0.5, 0.4253], ["Si", 0.0, 0.8333, 0.4253], ["Si", 0.0, 0.3333, 0.4253], ["C", 1.0, 0.5, 0.4119], ["C", 0.1667, 0.8333, 0.4119], ["C", 0.0, 0.0, 0.4119], ["C", 0.1667, 0.3333, 0.4119], ["C", 0.3333, 0.6667, 0.4119], ["C", 0.3333, 0.1667, 0.4119], ["C", 0.5, 0.5, 0.4119], ["C", 0.6667, 0.8333, 0.4119], ["C", 0.5, 1.0, 0.4119], ["C", 0.6667, 0.3333, 0.4119], ["C", 0.8333, 0.6667, 0.4119], ["C", 0.8333, 0.1667, 0.4119], ["Si", 1.0, 0.5, 0.3713], ["Si", 0.1667, 0.8333, 0.3713], ["Si", 0.0, 0.0, 0.3713], ["Si", 0.1667, 0.3333, 0.3713], ["Si", 0.3333, 0.6667, 0.3713], ["Si", 0.3333, 0.1667, 0.3713], ["Si", 0.5, 0.5, 0.3713], ["Si", 0.6667, 0.8333, 0.3713], ["Si", 0.5, 1.0, 0.3713], ["Si", 0.6667, 0.3333, 0.3713], ["Si", 0.8333, 0.6667, 0.3713], ["Si", 0.8333, 0.1667, 0.3713], ["C", 0.1667, 0.6667, 0.3578], ["C", 0.3333, 0.0, 0.3578], ["C", 0.1667, 0.1667, 0.3578], ["C", 0.3333, 0.5, 0.3578], ["C", 0.5, 0.8333, 0.3578], ["C", 0.5, 0.3333, 0.3578], ["C", 0.6667, 0.6667, 0.3578], ["C", 0.8333, 0.0, 0.3578], ["C", 0.6667, 0.1667, 0.3578], ["C", 0.8333, 0.5, 0.3578], ["C", 0.0, 0.8333, 0.3578], ["C", 0.0, 0.3333, 0.3578], ["H", 0.1667, 0.6667, 0.3349], ["H", 0.3333, 0.0, 0.3349], ["H", 0.1667, 0.1667, 0.3349], ["H", 0.3333, 0.5, 0.3349], ["H", 0.5, 0.8333, 0.3349], ["H", 0.5, 0.3333, 0.3349], ["H", 0.6667, 0.6667, 0.3349], ["H", 0.8333, 0.0, 0.3349], ["H", 0.6667, 0.1667, 0.3349], ["H", 0.8333, 0.5, 0.3349], ["H", 0.0, 0.8333, 0.3349], ["H", 0.0, 0.3333, 0.3349], ["Si", 0.0038, 0.5069, 0.0009], ["Si", 0.1698, 0.8359, 0.0014], ["Si", 0.0015, 0.0078, 0.0002], ["Si", 0.1653, 0.3331, 0.9975], ["Si", 0.3304, 0.6679, 0.001], ["Si", 0.3316, 0.1694, 0.9975], ["Si", 0.5026, 0.5014, 0.0004], ["Si", 0.6685, 0.8368, 0.0007], ["Si", 0.499, 0.0042, 0.002], ["Si", 0.6645, 0.3308, 0.003], ["Si", 0.8264, 0.6633, 0.9993], ["Si", 0.8279, 0.1679, 0.0007], ["C", 0.1672, 0.6689, 0.0155], ["C", 0.3327, 0.0023, 0.0138], ["C", 0.1663, 0.1708, 0.0134], ["C", 0.3331, 0.5004, 0.0117], ["C", 0.4992, 0.8346, 0.0127], ["C", 0.5005, 0.3358, 0.0138], ["C", 0.6665, 0.6694, 0.0139], ["C", 0.8326, 0.0036, 0.0137], ["C", 0.6654, 0.1664, 0.0159], ["C", 0.8338, 0.5015, 0.0131], ["C", 0.9975, 0.8337, 0.011], ["C", 0.9988, 0.3352, 0.0119], ["Si", 0.1669, 0.667, 0.055], ["Si", 0.3332, 0.0008, 0.0541], ["Si", 0.1669, 0.168, 0.0536], ["Si", 0.3328, 0.4992, 0.0535], ["Si", 0.4997, 0.8334, 0.0541], ["Si", 0.4994, 0.3334, 0.054], ["Si", 0.6668, 0.667, 0.0543], ["Si", 0.8334, 0.001, 0.0542], ["Si", 0.6664, 0.1664, 0.0553], ["Si", 0.8336, 0.5006, 0.0542], ["Si", 0.9994, 0.8336, 0.0534], ["Si", 1.0, 0.3333, 0.0535], ["C", 0.1667, 0.5, 0.0673], ["C", 0.3333, 0.8333, 0.0673], ["C", 0.1667, 1.0, 0.0673], ["C", 0.3333, 0.3333, 0.0673], ["C", 0.5, 0.6667, 0.0673], ["C", 0.5, 0.1667, 0.0673], ["C", 0.6667, 0.5, 0.0673], ["C", 0.8333, 0.8333, 0.0673], ["C", 0.6667, 1.0, 0.0673], ["C", 0.8333, 0.3333, 0.0673], ["C", 0.0, 0.6667, 0.0673], ["C", 0.0, 0.1667, 0.0673], ["Si", 0.1667, 0.5, 0.1079], ["Si", 0.3333, 0.8333, 0.1079], ["Si", 0.1667, 1.0, 0.1079], ["Si", 0.3333, 0.3333, 0.1079], ["Si", 0.5, 0.6667, 0.1079], ["Si", 0.5, 0.1667, 0.1079], ["Si", 0.6667, 0.5, 0.1079], ["Si", 0.8333, 0.8333, 0.1079], ["Si", 0.6667, 1.0, 0.1079], ["Si", 0.8333, 0.3333, 0.1079], ["Si", 0.0, 0.6667, 0.1079], ["Si", 0.0, 0.1667, 0.1079], ["C", 0.1667, 0.6667, 0.1214], ["C", 0.3333, 0.0, 0.1214], ["C", 0.1667, 0.1667, 0.1214], ["C", 0.3333, 0.5, 0.1214], ["C", 0.5, 0.8333, 0.1214], ["C", 0.5, 0.3333, 0.1214], ["C", 0.6667, 0.6667, 0.1214], ["C", 0.8333, 0.0, 0.1214], ["C", 0.6667, 0.1667, 0.1214], ["C", 0.8333, 0.5, 0.1214], ["C", 0.0, 0.8333, 0.1214], ["C", 0.0, 0.3333, 0.1214], ["Si", 0.1667, 0.6667, 0.1618], ["Si", 0.3333, 0.0, 0.1618], ["Si", 0.1667, 0.1667, 0.1618], ["Si", 0.3333, 0.5, 0.1618], ["Si", 0.5, 0.8333, 0.1618], ["Si", 0.5, 0.3333, 0.1618], ["Si", 0.6667, 0.6667, 0.1618], ["Si", 0.8333, 0.0, 0.1618], ["Si", 0.6667, 0.1667, 0.1618], ["Si", 0.8333, 0.5, 0.1618], ["Si", 0.0, 0.8333, 0.1618], ["Si", 0.0, 0.3333, 0.1618], ["C", 1.0, 0.5, 0.1752], ["C", 0.1667, 0.8333, 0.1752], ["C", 0.0, 0.0, 0.1752], ["C", 0.1667, 0.3333, 0.1752], ["C", 0.3333, 0.6667, 0.1752], ["C", 0.3333, 0.1667, 0.1752], ["C", 0.5, 0.5, 0.1752], ["C", 0.6667, 0.8333, 0.1752], ["C", 0.5, 1.0, 0.1752], ["C", 0.6667, 0.3333, 0.1752], ["C", 0.8333, 0.6667, 0.1752], ["C", 0.8333, 0.1667, 0.1752], ["Si", 1.0, 0.5, 0.2158], ["Si", 0.1667, 0.8333, 0.2158], ["Si", 0.0, 0.0, 0.2158], ["Si", 0.1667, 0.3333, 0.2158], ["Si", 0.3333, 0.6667, 0.2158], ["Si", 0.3333, 0.1667, 0.2158], ["Si", 0.5, 0.5, 0.2158], ["Si", 0.6667, 0.8333, 0.2158], ["Si", 0.5, 1.0, 0.2158], ["Si", 0.6667, 0.3333, 0.2158], ["Si", 0.8333, 0.6667, 0.2158], ["Si", 0.8333, 0.1667, 0.2158], ["C", 0.1667, 0.6667, 0.2293], ["C", 0.3333, 0.0, 0.2293], ["C", 0.1667, 0.1667, 0.2293], ["C", 0.3333, 0.5, 0.2293], ["C", 0.5, 0.8333, 0.2293], ["C", 0.5, 0.3333, 0.2293], ["C", 0.6667, 0.6667, 0.2293], ["C", 0.8333, 0.0, 0.2293], ["C", 0.6667, 0.1667, 0.2293], ["C", 0.8333, 0.5, 0.2293], ["C", 0.0, 0.8333, 0.2293], ["C", 0.0, 0.3333, 0.2293], ["H", 0.1667, 0.6667, 0.2522], ["H", 0.3333, 0.0, 0.2522], ["H", 0.1667, 0.1667, 0.2522], ["H", 0.3333, 0.5, 0.2522], ["H", 0.5, 0.8333, 0.2522], ["H", 0.5, 0.3333, 0.2522], ["H", 0.6667, 0.6667, 0.2522], ["H", 0.8333, 0.0, 0.2522], ["H", 0.6667, 0.1667, 0.2522], ["H", 0.8333, 0.5, 0.2522], ["H", 0.0, 0.8333, 0.2522], ["H", 0.0, 0.3333, 0.2522], ["O", 0.802, 0.1674, 0.6212], ["O", 0.9447, 0.6324, 0.7913], ["O", 0.6644, 0.1803, 0.666], ["O", 0.026, 0.5395, 0.6218], ["O", 0.6382, 0.4467, 0.9251], ["O", 0.9093, 0.2066, 0.8304], ["O", 0.9441, 0.7974, 0.665], ["P", 0.6543, 0.1678, 0.9536], ["O", 0.0832, 0.5261, 0.7043], ["P", 0.6707, 0.1768, 0.6352], ["O", 0.6005, 0.6779, 0.6661], ["O", 0.6796, 0.8409, 0.966], ["P", 0.6824, 0.8458, 0.932], ["O", 0.5266, 0.3684, 0.6636], ["O", 0.1504, 0.3413, 0.9629], ["O", 0.7941, 0.5912, 0.8515], ["O", 0.2057, 0.1261, 0.7718], ["P", 0.6537, 0.5647, 0.9438], ["O", 0.2797, 0.3221, 0.7332], ["Ti", 0.0463, 0.5426, 0.8916], ["O", 0.3539, 0.1788, 0.6223], ["O", 0.6921, 0.9697, 0.7389], ["O", 0.4769, 0.2115, 0.8144], ["P", 0.1756, 0.344, 0.9284], ["O", 0.8134, 0.3745, 0.821], ["P", 0.0467, 0.7909, 0.7992], ["O", 0.3055, 0.67, 0.9654], ["O", 0.4706, 0.8215, 0.6537], ["O", 0.6818, 0.8466, 0.6245], ["O", 0.5716, 0.4837, 0.8216], ["P", 0.8752, 0.713, 0.6946], ["O", 0.5717, 0.6133, 0.8672], ["O", 0.2548, 0.5044, 0.669], ["O", 0.1805, 0.6893, 0.6646], ["O", 0.0801, 0.1725, 0.921], ["O", 0.0402, 0.6935, 0.8715], ["O", 0.9736, 0.1125, 0.7888], ["O", 0.0032, 0.7113, 0.711], ["O", 0.7149, 0.9347, 0.6768], ["O", 0.5985, 0.1379, 0.7218], ["O", 0.424, 0.3699, 0.7798], ["P", 0.038, 0.6015, 0.7295], ["O", 0.3272, 0.4083, 0.9205], ["O", 0.6679, 0.3066, 0.9679], ["O", 0.9851, 0.8846, 0.7803], ["O", 0.7933, 0.1651, 0.9647], ["O", 0.9974, 0.9874, 0.6262], ["P", 0.0065, 0.0151, 0.9332], ["O", 0.1876, 0.0015, 0.6606], ["O", 0.0636, 0.921, 0.9267], ["O", 0.0888, 0.4085, 0.915], ["O", 0.3351, 0.9412, 0.7343], ["O", 0.6817, 0.3171, 0.6201], ["P", 0.9343, 0.7434, 0.8598], ["P", 0.0356, 0.2684, 0.8051], ["O", 0.1808, 0.3556, 0.623], ["Ti", 0.8532, 0.4226, 0.7796], ["P", 0.0371, 0.0391, 0.7688], ["O", 0.7685, 0.5648, 0.6839], ["P", 0.1704, 0.673, 0.6323], ["O", 0.203, 0.862, 0.7983], ["O", 0.9897, 0.0325, 0.9663], ["O", 0.1734, 0.686, 0.9212], ["O", 0.1767, 0.8114, 0.6206], ["O", 0.0085, 0.4327, 0.8585], ["O", 0.991, 0.8155, 0.8297], ["P", 0.4307, 0.0859, 0.7239], ["O", 0.7572, 0.2138, 0.7644], ["O", 0.1808, 0.8156, 0.9663], ["O", 0.5253, 0.5184, 0.9651], ["O", 0.0057, 0.3706, 0.7874], ["O", 0.671, 0.4069, 0.7811], ["O", 0.5844, 0.3785, 0.8696], ["O", 0.0322, 0.5444, 0.9656], ["O", 0.3297, 0.1719, 0.9644], ["O", 0.7959, 0.6293, 0.6222], ["O", 0.5312, 0.0457, 0.6206], ["P", 0.1733, 0.6788, 0.9527], ["O", 0.3997, 0.1332, 0.6952], ["O", 0.4393, 0.2089, 0.7458], ["O", 0.5726, 0.8708, 0.9196], ["O", 0.8409, 0.9603, 0.9236], ["O", 0.7526, 0.2454, 0.8678], ["Ti", 0.8355, 0.9953, 0.7089], ["O", 0.2323, 0.2697, 0.6678], ["P", 0.5358, 0.3511, 0.8004], ["Ti", 0.6859, 0.3338, 0.8947], ["O", 0.523, 0.0302, 0.9665], ["O", 0.9863, 0.0385, 0.6795], ["O", 0.3588, 0.7071, 0.7061], ["O", 0.0005, 0.2928, 0.6634], ["O", 0.6676, 0.6919, 0.9252], ["P", 0.034, 0.9653, 0.6584], ["O", 0.7939, 0.6344, 0.9639], ["O", 0.9875, 0.0368, 0.7391], ["O", 0.8911, 0.4798, 0.7399], ["O", 0.8206, 0.7955, 0.7115], ["O", 0.8524, 0.1827, 0.715], ["P", 0.6056, 0.8192, 0.6561], ["O", 0.18, 0.3198, 0.8165], ["O", 0.2922, 0.6526, 0.6194], ["O", 0.9002, 0.8315, 0.8784], ["O", 0.1504, 0.6767, 0.7506], ["P", 0.1507, 0.3432, 0.6566], ["Ti", 0.3588, 0.2017, 0.6622], ["P", 0.2355, 0.6115, 0.689], ["O", 0.6406, 0.1782, 0.9222], ["P", 0.3337, 0.264, 0.7549], ["O", 0.867, 0.4667, 0.9042], ["Ti", 0.641, 0.5444, 0.65], ["P", 0.6219, 0.5244, 0.8537], ["O", 0.5039, 0.5101, 0.6207], ["P", 0.726, 0.1289, 0.7369], ["P", 0.8675, 0.3156, 0.844]]}, "structure_after_r2scan": {"lattice_angstrom": [[9.228, 5.328, 0.0], [-9.228, 5.328, 0.0], [0.0, 0.0, 46.676]], "sites_fractional": [["Si", 0.0021, 0.5031, 0.586], ["Si", 0.1693, 0.8315, 0.5851], ["Si", 0.0032, 0.995, 0.5911], ["Si", 0.1691, 0.3338, 0.5882], ["Si", 0.3314, 0.6642, 0.5845], ["Si", 0.339, 0.1699, 0.5884], ["Si", 0.5017, 0.5013, 0.5864], ["Si", 0.6678, 0.8321, 0.589], ["Si", 0.5042, 0.0052, 0.5859], ["Si", 0.6692, 0.331, 0.5851], ["Si", 0.826, 0.6592, 0.5881], ["Si", 0.8303, 0.1653, 0.5867], ["C", 0.1668, 0.6661, 0.5712], ["C", 0.3344, 0.0005, 0.5738], ["C", 0.1666, 0.1645, 0.5759], ["C", 0.3325, 0.4982, 0.5732], ["C", 0.5013, 0.8338, 0.5749], ["C", 0.5031, 0.3341, 0.5732], ["C", 0.6674, 0.6691, 0.5732], ["C", 0.8374, 0.9994, 0.5761], ["C", 0.6685, 0.1659, 0.5711], ["C", 0.8351, 0.4992, 0.5733], ["C", 0.999, 0.8299, 0.5756], ["C", 0.0008, 0.3334, 0.5751], ["Si", 0.1662, 0.6664, 0.532], ["Si", 0.3337, 0.0005, 0.5333], ["Si", 0.1661, 0.1658, 0.5343], ["Si", 0.333, 0.4992, 0.533], ["Si", 0.5007, 0.8334, 0.5335], ["Si", 0.5005, 0.3333, 0.5332], ["Si", 0.667, 0.6675, 0.5334], ["Si", 0.8346, 0.9996, 0.5343], ["Si", 0.6669, 0.1665, 0.5321], ["Si", 0.8336, 0.5, 0.533], ["Si", 0.9991, 0.8329, 0.534], ["Si", 1.0, 0.3333, 0.5336], ["C", 0.1667, 0.5, 0.5198], ["C", 0.3333, 0.8333, 0.5198], ["C", 0.1667, 1.0, 0.5198], ["C", 0.3333, 0.3333, 0.5198], ["C", 0.5, 0.6667, 0.5198], ["C", 0.5, 0.1667, 0.5198], ["C", 0.6667, 0.5, 0.5198], ["C", 0.8333, 0.8333, 0.5198], ["C", 0.6667, 1.0, 0.5198], ["C", 0.8333, 0.3333, 0.5198], ["C", 0.0, 0.6667, 0.5198], ["C", 0.0, 0.1667, 0.5198], ["Si", 0.1667, 0.5, 0.4792], ["Si", 0.3333, 0.8333, 0.4792], ["Si", 0.1667, 1.0, 0.4792], ["Si", 0.3333, 0.3333, 0.4792], ["Si", 0.5, 0.6667, 0.4792], ["Si", 0.5, 0.1667, 0.4792], ["Si", 0.6667, 0.5, 0.4792], ["Si", 0.8333, 0.8333, 0.4792], ["Si", 0.6667, 1.0, 0.4792], ["Si", 0.8333, 0.3333, 0.4792], ["Si", 0.0, 0.6667, 0.4792], ["Si", 0.0, 0.1667, 0.4792], ["C", 0.1667, 0.6667, 0.4657], ["C", 0.3333, 0.0, 0.4657], ["C", 0.1667, 0.1667, 0.4657], ["C", 0.3333, 0.5, 0.4657], ["C", 0.5, 0.8333, 0.4657], ["C", 0.5, 0.3333, 0.4657], ["C", 0.6667, 0.6667, 0.4657], ["C", 0.8333, 0.0, 0.4657], ["C", 0.6667, 0.1667, 0.4657], ["C", 0.8333, 0.5, 0.4657], ["C", 0.0, 0.8333, 0.4657], ["C", 0.0, 0.3333, 0.4657], ["Si", 0.1667, 0.6667, 0.4253], ["Si", 0.3333, 0.0, 0.4253], ["Si", 0.1667, 0.1667, 0.4253], ["Si", 0.3333, 0.5, 0.4253], ["Si", 0.5, 0.8333, 0.4253], ["Si", 0.5, 0.3333, 0.4253], ["Si", 0.6667, 0.6667, 0.4253], ["Si", 0.8333, 0.0, 0.4253], ["Si", 0.6667, 0.1667, 0.4253], ["Si", 0.8333, 0.5, 0.4253], ["Si", 0.0, 0.8333, 0.4253], ["Si", 0.0, 0.3333, 0.4253], ["C", 1.0, 0.5, 0.4119], ["C", 0.1667, 0.8333, 0.4119], ["C", 0.0, 0.0, 0.4119], ["C", 0.1667, 0.3333, 0.4119], ["C", 0.3333, 0.6667, 0.4119], ["C", 0.3333, 0.1667, 0.4119], ["C", 0.5, 0.5, 0.4119], ["C", 0.6667, 0.8333, 0.4119], ["C", 0.5, 1.0, 0.4119], ["C", 0.6667, 0.3333, 0.4119], ["C", 0.8333, 0.6667, 0.4119], ["C", 0.8333, 0.1667, 0.4119], ["Si", 1.0, 0.5, 0.3713], ["Si", 0.1667, 0.8333, 0.3713], ["Si", 0.0, 0.0, 0.3713], ["Si", 0.1667, 0.3333, 0.3713], ["Si", 0.3333, 0.6667, 0.3713], ["Si", 0.3333, 0.1667, 0.3713], ["Si", 0.5, 0.5, 0.3713], ["Si", 0.6667, 0.8333, 0.3713], ["Si", 0.5, 1.0, 0.3713], ["Si", 0.6667, 0.3333, 0.3713], ["Si", 0.8333, 0.6667, 0.3713], ["Si", 0.8333, 0.1667, 0.3713], ["C", 0.1667, 0.6667, 0.3578], ["C", 0.3333, 0.0, 0.3578], ["C", 0.1667, 0.1667, 0.3578], ["C", 0.3333, 0.5, 0.3578], ["C", 0.5, 0.8333, 0.3578], ["C", 0.5, 0.3333, 0.3578], ["C", 0.6667, 0.6667, 0.3578], ["C", 0.8333, 0.0, 0.3578], ["C", 0.6667, 0.1667, 0.3578], ["C", 0.8333, 0.5, 0.3578], ["C", 0.0, 0.8333, 0.3578], ["C", 0.0, 0.3333, 0.3578], ["H", 0.1667, 0.6667, 0.3349], ["H", 0.3333, 0.0, 0.3349], ["H", 0.1667, 0.1667, 0.3349], ["H", 0.3333, 0.5, 0.3349], ["H", 0.5, 0.8333, 0.3349], ["H", 0.5, 0.3333, 0.3349], ["H", 0.6667, 0.6667, 0.3349], ["H", 0.8333, 0.0, 0.3349], ["H", 0.6667, 0.1667, 0.3349], ["H", 0.8333, 0.5, 0.3349], ["H", 0.0, 0.8333, 0.3349], ["H", 0.0, 0.3333, 0.3349], ["Si", 0.0036, 0.5046, 0.0006], ["Si", 0.1695, 0.8338, 0.0009], ["Si", 0.0018, 0.0047, 0.0001], ["Si", 0.1665, 0.3303, 0.9977], ["Si", 0.3304, 0.6661, 0.0005], ["Si", 0.3306, 0.1659, 0.9975], ["Si", 0.5043, 0.4996, 0.9999], ["Si", 0.6685, 0.8348, 0.0003], ["Si", 0.4993, 0.0024, 0.0017], ["Si", 0.6643, 0.3291, 0.0027], ["Si", 0.8281, 0.663, 0.9993], ["Si", 0.8287, 0.1664, 0.0005], ["C", 0.1672, 0.6671, 0.0153], ["C", 0.3328, 0.9997, 0.0136], ["C", 0.1659, 0.1681, 0.0135], ["C", 0.3344, 0.4993, 0.0114], ["C", 0.4996, 0.833, 0.0124], ["C", 0.5002, 0.3335, 0.0136], ["C", 0.6671, 0.6682, 0.0137], ["C", 0.8329, 0.0018, 0.0133], ["C", 0.6658, 0.1651, 0.0158], ["C", 0.8337, 0.4999, 0.0129], ["C", 0.9985, 0.8323, 0.0114], ["C", 0.9996, 0.3338, 0.0117], ["Si", 0.167, 0.6668, 0.0547], ["Si", 0.3331, 0.0002, 0.0538], ["Si", 0.1667, 0.1673, 0.0535], ["Si", 0.3333, 0.4992, 0.0532], ["Si", 0.4996, 0.833, 0.0538], ["Si", 0.4993, 0.333, 0.0538], ["Si", 0.6669, 0.6668, 0.054], ["Si", 0.8334, 0.0008, 0.0539], ["Si", 0.6664, 0.1661, 0.0551], ["Si", 0.8335, 0.5003, 0.0539], ["Si", 0.9996, 0.8331, 0.0533], ["Si", 0.9999, 0.3329, 0.0533], ["C", 0.1667, 0.5, 0.0673], ["C", 0.3333, 0.8333, 0.0673], ["C", 0.1667, 1.0, 0.0673], ["C", 0.3333, 0.3333, 0.0673], ["C", 0.5, 0.6667, 0.0673], ["C", 0.5, 0.1667, 0.0673], ["C", 0.6667, 0.5, 0.0673], ["C", 0.8333, 0.8333, 0.0673], ["C", 0.6667, 1.0, 0.0673], ["C", 0.8333, 0.3333, 0.0673], ["C", 0.0, 0.6667, 0.0673], ["C", 0.0, 0.1667, 0.0673], ["Si", 0.1667, 0.5, 0.1079], ["Si", 0.3333, 0.8333, 0.1079], ["Si", 0.1667, 1.0, 0.1079], ["Si", 0.3333, 0.3333, 0.1079], ["Si", 0.5, 0.6667, 0.1079], ["Si", 0.5, 0.1667, 0.1079], ["Si", 0.6667, 0.5, 0.1079], ["Si", 0.8333, 0.8333, 0.1079], ["Si", 0.6667, 1.0, 0.1079], ["Si", 0.8333, 0.3333, 0.1079], ["Si", 0.0, 0.6667, 0.1079], ["Si", 0.0, 0.1667, 0.1079], ["C", 0.1667, 0.6667, 0.1214], ["C", 0.3333, 0.0, 0.1214], ["C", 0.1667, 0.1667, 0.1214], ["C", 0.3333, 0.5, 0.1214], ["C", 0.5, 0.8333, 0.1214], ["C", 0.5, 0.3333, 0.1214], ["C", 0.6667, 0.6667, 0.1214], ["C", 0.8333, 0.0, 0.1214], ["C", 0.6667, 0.1667, 0.1214], ["C", 0.8333, 0.5, 0.1214], ["C", 0.0, 0.8333, 0.1214], ["C", 0.0, 0.3333, 0.1214], ["Si", 0.1667, 0.6667, 0.1618], ["Si", 0.3333, 0.0, 0.1618], ["Si", 0.1667, 0.1667, 0.1618], ["Si", 0.3333, 0.5, 0.1618], ["Si", 0.5, 0.8333, 0.1618], ["Si", 0.5, 0.3333, 0.1618], ["Si", 0.6667, 0.6667, 0.1618], ["Si", 0.8333, 0.0, 0.1618], ["Si", 0.6667, 0.1667, 0.1618], ["Si", 0.8333, 0.5, 0.1618], ["Si", 0.0, 0.8333, 0.1618], ["Si", 0.0, 0.3333, 0.1618], ["C", 1.0, 0.5, 0.1752], ["C", 0.1667, 0.8333, 0.1752], ["C", 0.0, 0.0, 0.1752], ["C", 0.1667, 0.3333, 0.1752], ["C", 0.3333, 0.6667, 0.1752], ["C", 0.3333, 0.1667, 0.1752], ["C", 0.5, 0.5, 0.1752], ["C", 0.6667, 0.8333, 0.1752], ["C", 0.5, 1.0, 0.1752], ["C", 0.6667, 0.3333, 0.1752], ["C", 0.8333, 0.6667, 0.1752], ["C", 0.8333, 0.1667, 0.1752], ["Si", 1.0, 0.5, 0.2158], ["Si", 0.1667, 0.8333, 0.2158], ["Si", 0.0, 0.0, 0.2158], ["Si", 0.1667, 0.3333, 0.2158], ["Si", 0.3333, 0.6667, 0.2158], ["Si", 0.3333, 0.1667, 0.2158], ["Si", 0.5, 0.5, 0.2158], ["Si", 0.6667, 0.8333, 0.2158], ["Si", 0.5, 1.0, 0.2158], ["Si", 0.6667, 0.3333, 0.2158], ["Si", 0.8333, 0.6667, 0.2158], ["Si", 0.8333, 0.1667, 0.2158], ["C", 0.1667, 0.6667, 0.2293], ["C", 0.3333, 0.0, 0.2293], ["C", 0.1667, 0.1667, 0.2293], ["C", 0.3333, 0.5, 0.2293], ["C", 0.5, 0.8333, 0.2293], ["C", 0.5, 0.3333, 0.2293], ["C", 0.6667, 0.6667, 0.2293], ["C", 0.8333, 0.0, 0.2293], ["C", 0.6667, 0.1667, 0.2293], ["C", 0.8333, 0.5, 0.2293], ["C", 0.0, 0.8333, 0.2293], ["C", 0.0, 0.3333, 0.2293], ["H", 0.1667, 0.6667, 0.2522], ["H", 0.3333, 0.0, 0.2522], ["H", 0.1667, 0.1667, 0.2522], ["H", 0.3333, 0.5, 0.2522], ["H", 0.5, 0.8333, 0.2522], ["H", 0.5, 0.3333, 0.2522], ["H", 0.6667, 0.6667, 0.2522], ["H", 0.8333, 0.0, 0.2522], ["H", 0.6667, 0.1667, 0.2522], ["H", 0.8333, 0.5, 0.2522], ["H", 0.0, 0.8333, 0.2522], ["H", 0.0, 0.3333, 0.2522], ["O", 0.8007, 0.1641, 0.6215], ["O", 0.9245, 0.5791, 0.7859], ["O", 0.6591, 0.1747, 0.666], ["O", 0.0296, 0.5373, 0.622], ["O", 0.6575, 0.4533, 0.9243], ["O", 0.8899, 0.167, 0.8315], ["O", 0.9641, 0.7855, 0.6663], ["P", 0.6554, 0.1662, 0.9535], ["O", 0.0852, 0.513, 0.7032], ["P", 0.6694, 0.1732, 0.6353], ["O", 0.6, 0.6723, 0.6657], ["O", 0.6784, 0.8377, 0.9654], ["P", 0.6819, 0.8418, 0.9315], ["O", 0.5313, 0.3639, 0.6615], ["O", 0.1547, 0.3319, 0.963], ["O", 0.7544, 0.5139, 0.8647], ["O", 0.1775, 0.055, 0.7765], ["P", 0.662, 0.5647, 0.9435], ["O", 0.2714, 0.2611, 0.7396], ["Ti", 0.0516, 0.5178, 0.8918], ["O", 0.353, 0.1758, 0.6223], ["O", 0.6885, 0.9259, 0.7387], ["O", 0.5061, 0.1588, 0.8191], ["P", 0.1892, 0.3316, 0.9292], ["O", 0.8331, 0.364, 0.8212], ["P", 0.998, 0.724, 0.8008], ["O", 0.3039, 0.6673, 0.965], ["O", 0.4767, 0.8235, 0.655], ["O", 0.6787, 0.8402, 0.6239], ["O", 0.5689, 0.4249, 0.8243], ["P", 0.876, 0.6932, 0.6942], ["O", 0.5354, 0.5597, 0.8654], ["O", 0.2511, 0.4958, 0.6672], ["O", 0.1856, 0.6857, 0.6649], ["O", 0.0826, 0.1628, 0.9212], ["O", 0.0225, 0.6514, 0.8691], ["O", 0.9462, 0.0506, 0.7923], ["O", 0.9846, 0.6767, 0.714], ["O", 0.7282, 0.9312, 0.6751], ["O", 0.5523, 0.0461, 0.7218], ["O", 0.4025, 0.2831, 0.7868], ["P", 0.0347, 0.5734, 0.7302], ["O", 0.34, 0.3843, 0.9225], ["O", 0.6669, 0.3042, 0.9676], ["O", 0.9468, 0.8226, 0.7812], ["O", 0.7941, 0.1633, 0.9646], ["O", 0.0067, 0.9765, 0.6273], ["P", 0.0054, 0.0044, 0.9327], ["O", 0.2027, 0.9961, 0.6611], ["O", 0.0571, 0.9078, 0.9246], ["O", 0.1153, 0.4065, 0.9151], ["O", 0.2744, 0.9004, 0.7173], ["O", 0.6828, 0.3146, 0.6201], ["P", 0.8995, 0.681, 0.8614], ["P", 0.0116, 0.212, 0.8059], ["O", 0.1765, 0.3453, 0.623], ["Ti", 0.8405, 0.3705, 0.778], ["P", 0.0107, 0.9817, 0.7713], ["O", 0.7717, 0.5511, 0.681], ["P", 0.1736, 0.6712, 0.6326], ["O", 0.1501, 0.804, 0.8082], ["O", 0.9894, 0.0189, 0.9658], ["O", 0.1688, 0.6776, 0.9207], ["O", 0.1782, 0.8085, 0.6207], ["O", 0.0106, 0.3928, 0.8605], ["O", 0.8927, 0.6988, 0.828], ["P", 0.402, 0.0423, 0.7203], ["O", 0.7221, 0.1643, 0.7629], ["O", 0.1769, 0.8105, 0.9658], ["O", 0.5326, 0.5127, 0.9647], ["O", 0.9808, 0.3044, 0.7852], ["O", 0.6579, 0.3557, 0.7814], ["O", 0.5308, 0.3145, 0.8742], ["O", 0.031, 0.5387, 0.9653], ["O", 0.3238, 0.1623, 0.9646], ["O", 0.7982, 0.6303, 0.6218], ["O", 0.5307, 0.0429, 0.6204], ["P", 0.1702, 0.6738, 0.9521], ["O", 0.4228, 0.1557, 0.6979], ["O", 0.4063, 0.1199, 0.7506], ["O", 0.5731, 0.8661, 0.9186], ["O", 0.841, 0.9557, 0.9232], ["O", 0.7451, 0.2301, 0.8671], ["Ti", 0.839, 0.975, 0.7086], ["O", 0.2384, 0.2645, 0.6677], ["P", 0.5363, 0.2894, 0.8038], ["Ti", 0.6888, 0.3259, 0.8936], ["O", 0.5238, 0.0285, 0.9662], ["O", 0.9979, 0.0229, 0.6812], ["O", 0.3635, 0.6877, 0.7058], ["O", 0.0002, 0.2725, 0.6644], ["O", 0.6673, 0.6884, 0.9249], ["P", 0.047, 0.9534, 0.6594], ["O", 0.8007, 0.6394, 0.9637], ["O", 0.9773, 0.9991, 0.7413], ["O", 0.8953, 0.4364, 0.7395], ["O", 0.8154, 0.7743, 0.7096], ["O", 0.826, 0.1458, 0.7149], ["P", 0.6092, 0.816, 0.656], ["O", 0.1574, 0.2663, 0.8167], ["O", 0.2964, 0.6533, 0.6195], ["O", 0.8782, 0.7847, 0.8776], ["O", 0.1489, 0.6527, 0.7507], ["P", 0.1507, 0.3316, 0.6566], ["Ti", 0.3664, 0.1973, 0.6628], ["P", 0.2377, 0.6021, 0.6886], ["O", 0.6436, 0.1745, 0.922], ["P", 0.3131, 0.1892, 0.7606], ["O", 0.8796, 0.4372, 0.9063], ["Ti", 0.6421, 0.5421, 0.6488], ["P", 0.5819, 0.4588, 0.8571], ["O", 0.5027, 0.5093, 0.6202], ["P", 0.6976, 0.0747, 0.7364], ["P", 0.8682, 0.291, 0.8447]]}, "definitions": "The barrier for holes is the channel's valence edge less the insulator's, and that for electrons is the insulator's conduction edge less the channel's. By our own rule, the glass's valence edge passes over one filled level for every 20 anions, which in oxides usually puts it 0.2 to 0.7 eV under the highest, and with nitrogen can put it further. Its conduction edge passes over up to as many empty levels that are spread over fewer than ten atoms.", "run_times": ["r²SCAN and HSE06 on the channel's crystal (8 atoms): 8 s on 16 vCPUs (Intel Xeon).", "melt, quench and vibrations of the glass with PET-MAD, 6 runs (102 atoms): 965 to 1,821 s each on 4 vCPUs (AMD EPYC, Intel Xeon).", "r²SCAN relaxation of the glass in the DFT code, 6 runs (102 atoms): 288 to 1,166 s each on 16 vCPUs (AMD EPYC, Intel Xeon).", "levels of the glass in the DFT code, once with HSE06 and twice with dielectric-dependent PBE0, 6 runs (102 atoms): 188 to 646 s each on 16 vCPUs (AMD EPYC, Intel Xeon).", "melt and quench of the insulator on the channel with PET-MAD, 10 runs (282 atoms): 1,175 to 1,915 s each on 16 vCPUs (AMD EPYC).", "r²SCAN relaxation of the stack in the DFT code, 10 runs (378 atoms): 286 to 850 s each on 16 vCPUs (AMD EPYC, Intel Xeon)."]}